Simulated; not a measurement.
{"formula": "MgPSeS2", "space_group": "C2/m", "property": "one free layer's structure and bands, and the energy to peel it off the crystal", "method": {"name": "r²SCAN+rVV10, with HSE06 for the gap that is marked so", "program": "dft", "known_error": "In our tests its exfoliation energies lay within the wide scatter of measurements for three crystals and 35% under the one measurement for a fourth, the gaps of 11 monolayers were on average a fifth narrower than tunnelling spectra give on a substrate (which itself narrows them), and the ionisation energies of three dichalcogenides were within 0.15 eV of the usual values on a substrate, so that with the narrow gaps their affinities came out 0.4 to 0.6 eV too large, while wide-gap BN's ionisation energy was 1.5 eV too small. Those tests were all without HSE06."}, "notes": ["Here k is in the reciprocal vectors of the layer's cell.", "The layer's values leave out spin–orbit coupling.", "The shortest contact between the crystal's layers is Se–Se.", "The layer was relaxed with about 14 Å of vacuum between its images, keeping its symmetry, and wasn't tested for distortions or unstable vibrations. Its cell is converged to about 0.3% by its stress, with any steps made between relaxations in fixed cells.", "The space group and the ground state are the bulk crystal's, as are the sizes of the errors in the later notes, though their warnings about the method hold for the layer too.", "The remaining notes are on the crystal's structure and ground state.", "The gap in r²SCAN+rVV10 is typically 20 to 30% too narrow, by our tests."], "caution": "Some of these results are doubtful; see the notes after them.", "values": {"exfoliation_energy_meV_per_Å2": 14.2, "exfoliation_energy_meV_per_atom": 47, "exfoliation_energy_from_a_better_stacking_meV_per_Å2": 14.7, "layer_band_gap_eV": 2.93, "layer_gap_is_direct": true, "layer_valence_top_at": "a point near k = (0.32, 0.32)", "layer_conduction_bottom_at": "a point near k = (0.32, 0.32)", "layer_band_gap_hse06_eV": 3.57, "layer_ionisation_energy_eV": 6.58, "layer_electron_affinity_eV": 3.64, "layer_magnetic_order": "none", "layer_thickness_between_outermost_nuclei_Å": 3.53, "layer_strain_when_freed_percent": 0.0, "layer_spacing_in_the_crystal_Å": 6.71, "shortest_contact_between_layers_Å": 3.85}, "structure": {"free_layer": {"layer_group_in_its_standard_setting": "c2/m11", "cell": {"a": 6.148, "b": 6.148, "gamma": 119.21}, "columns": ["element", "x", "y", "height_Å"], "atoms": [["Mg", 0.1689, 0.8311, 0.0], ["Mg", 0.8311, 0.1689, 0.0], ["P", 0.4912, 0.4912, -1.098], ["P", 0.5088, 0.5088, 1.098], ["Se", 0.8259, 0.8259, -1.766], ["Se", 0.1741, 0.1741, 1.766], ["S", 0.1725, 0.4952, -1.597], ["S", 0.4952, 0.1725, -1.597], ["S", 0.5048, 0.8275, 1.597], ["S", 0.8275, 0.5048, 1.597]], "relaxed_in": "r²SCAN+rVV10"}, "bulk_crystal": {"cell": {"a": 6.222, "b": 10.607, "c": 6.987, "beta": 106.26}, "sites": [["Mg", "4g", 0, 0.1696, 0], ["P", "4i", 0.4397, 0, 0.836], ["Se", "4i", 0.2545, 0, 0.2606], ["S", "8j", 0.2409, 0.3385, 0.239]], "relaxed_in": "r²SCAN+rVV10", "starting_structure": "a calculated one from the Open Quantum Materials Database"}}, "ground_state": {"method": "r²SCAN+rVV10", "program": "dft", "energy_above_hull_meV_per_atom": 5, "magnetic_order": "none"}, "notes_on_the_results": {"notes": ["By an estimate from runs of rigid layers, the crystal would gain 0.5 meV/Å² by sliding its layers to another stacking.", "Where the edges lie is less sure than the gap, since other valleys may come close.", "In HSE06, by the DFT code, at the same positions and without spin–orbit coupling, the layer's gap is 3.57 eV, direct or nearly so. The crystal's gap in HSE06 is 3.45 eV."]}, "run_times": {"this_property": ["r²SCAN+rVV10 single point, 9 runs (10 atoms): from 9 s to 13 s (both of those: 4×4×4 k-mesh) on 4 vCPUs (AMD EPYC), summing to 1.7 min.", "r²SCAN+rVV10 relaxation in a fixed cell, 3 runs (10 atoms, 16 k-points, cell with vacuum, 5 steps): 9 s each on 16 vCPUs (AMD EPYC), summing to 27 s.", "r²SCAN+rVV10 single point with band energies, 3 runs (10 atoms, 16 k-points, cell with vacuum): from 10 s (bands at 34 k-points) to 24 s (bands at 90 k-points) on 16 vCPUs (AMD EPYC), summing to 45 s.", "HSE06 single point with band energies (10 atoms, 30 k-points, bands at 2 k-points, cell with vacuum): 24 s on 32 vCPUs (AMD EPYC).", "HSE06 single point with band energies (10 atoms, 45 k-points, bands at 3 k-points): 15 s on 16 vCPUs (AMD EPYC).", "Together these used 43 vCPU-minutes."]}}